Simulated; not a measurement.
{"formula": "Ca5Sb2As2", "space_group": "Cmce", "property": "band gap under pressure", "method": {"name": "r²SCAN+rVV10, from cells of slightly less and more volume with the shape and atoms relaxed, at 0 K", "program": "dft", "known_error": "In our tests of r²SCAN on nine mostly stiff crystals without moments, the gap's dE/d ln V was on average 1.0 eV from the measured one and its dE/dP 7 meV per GPa, though a soft crystal's error per GPa can be many times that."}, "notes": ["The slopes leave out spin–orbit coupling, which can change them."], "caution": "Some of these results are doubtful; see the notes after them.", "values": {"gap_slope_with_pressure_meV_per_GPa": -21.0, "gap_slope_with_log_volume_eV": 1.0, "least_direct_gap_slope_with_log_volume_eV": 0.54, "hydrostatic_bulk_modulus_GPa": 47.8}, "structure": {"cell": {"a": 15.677, "b": 7.915, "c": 7.961}, "sites": [["Ca", "4a", 0, 0, 0], ["Ca", "16g", 0.1527, 0.171, 0.3383], ["Sb", "8f", 0, 0.1252, 0.626], ["As", "8d", 0.198, 0, 0]], "relaxed_in": "r²SCAN+rVV10", "starting_structure": "a guess, made by putting other elements into another crystal's structure, and relaxing or resizing it with learned potentials"}, "ground_state": {"method": "r²SCAN+rVV10", "program": "dft", "energy_above_hull_meV_per_atom": 0, "band_gap_eV": 0.44, "band_gap_with_spin_orbit_eV": 0.44, "magnetic_order": "none"}, "notes_on_the_results": {"notes": ["With 2% less and more volume (steps of 0.02 in ln V), and the shape and atoms relaxed, the pressure changes by +1.00 and −0.92 GPa, which is a bulk modulus of 47.8 GPa. Each 1% of volume changes a by 0.38%, b by 0.30% and c by 0.32%.", "The r²SCAN+rVV10 gap changes by −20 meV when squeezed and by +20 meV when stretched, so dE/d ln V is 1.00 eV and dE/dP is −21.0 meV per GPa.", "The least direct gap changes by −11 meV when squeezed and by +10 meV when stretched, so its dE/d ln V is 0.54 eV and its dE/dP is −11.3 meV per GPa.", "A slope of under 1 eV in the volume is within the method's error, so even its sign is unsure.", "The remaining notes are on the crystal's structure and ground state.", "In r²SCAN+rVV10, a gap as narrow as this crystal's is often half the real one, or less."]}, "run_times": {"this_property": ["r²SCAN+rVV10 relaxation in a fixed cell, 6 runs (18 atoms, 90 k-points): from 7 s (1 step) to 43 s (4 steps) on 16 vCPUs, summing to 2.0 min.", "r²SCAN+rVV10 single point with band energies, 3 runs (18 atoms, 48 k-points, bands at 28 k-points): 7 to 15 s each on 16 vCPUs, summing to 35 s.", "Together these used 41 vCPU-minutes."]}}